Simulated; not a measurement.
{"film": "amorphous InGaZnO₄ of low density (5.53 g/cm³)", "defect": "one added H", "series": "Added H atoms in amorphous InGaZnO₄ of low density (5.53 g/cm³), from site to site", "method": "Plane-wave PAW DFT in our DFT code, at the one k-point (¼, ¼, ¼) and at the film's own fixed lattice. r²SCAN found the structures, with the middle of a smooth cutoff at 330 eV in the searches and then at 540 eV. HSE06, DD-PBE0 and HISS are single points at those structures, at 510 eV. DD-PBE0 has 1/ε∞ = 0.292 of exact exchange, by the film's calculated ε∞, and HISS is a double range-separated hybrid. An even number of electrons was relaxed without spin, and then tested for a lower magnetic state in r²SCAN, but in the hybrids only at saddles with a narrow gap. \"HSE06, relaxed\" is no single point, but has each structure converged again in HSE06. At each charge DFT relaxed starting structures about the site, and for a full shell that stayed there a learned potential proposed more. The lowest form at the site was taken, which needn't be the lowest in the cell. Where hops were searched, it then settled, step by step, into any lower minimum that it reaches with its electrons kept, either over less than 0.2 eV or, if that minimum is no hop away, by a way no higher than its lowest hop. Values are for the settled form unless they say otherwise. H was searched throughout one sphere, of radius 3.5 Å about an O, so its forms lie at different places. At +1 it's a hydroxyl. At −1 it was searched as H⁻ on metal, and separately as a hydroxyl beside two electrons that metals trap within 4.2 Å of the H, and a level takes the lower of those in each method unless it says otherwise. That second search mostly began by drawing two metals together as the O between them made way. It had no learned potential, hops or settling, so how fast its form arises is unknown, and charge 0 wasn't started from it. A hop moves an O or H by over 1.5 Å to another site, or changes what an H is bonded to. It keeps any trapped electrons at every minimum and saddle on its way, and in r²SCAN has a barrier back of at least 0.15 eV. Its barrier is r²SCAN's highest saddle over the start, with no zero-point energy or correction for images. Where it has several, those within 0.1 eV of that one were tested too, and some lower ones, as where its prefactor is large. Its rate adds the waiting time over any of them that lengthens the wait by a quarter or more in some method. An untested one may still be the slowest. A rate is along that one way, and counts no time in any minimum but the start. A hop's end may fall further. A single hop may be undone, so these aren't the activation energies of diffusion. Climbing-image nudged elastic bands (NEBs) ran towards the likeliest neighbouring minima. A saddle was sought at each hump, and any that converged was relaxed down both sides, until saddles, or NEBs with no hump, joined the two ends, or a few rounds had run. The lowest hops found are given, with each sort of end in turn. Rates are from harmonic transition-state theory with quantum modes and no thermal expansion, times Skodje and Truhlar's tunnelling factor for a parabolic barrier. A prefactor is one saddle's rate divided by exp(−barrier/kT), so it includes the zero-point energy, which the barrier leaves out. Every method's rate has r²SCAN's prefactor, in which any other mode within 15 cm⁻¹ of zero counts as 15. The modes are the whole cell's, at the lower cutoff. Structures and charges are r²SCAN's. In, Ga and Zn count as bonded to O within 2.65, 2.35 and 2.5 Å, and to H within 2.45, 2.2 and 2.25. A bond to O is broken or made if it passes that by 0.15 Å on both sides. Coordinates are in Å from the O, the vacant site, the H or the middle of two H.", "film's_making": "The film is modelled by 8 cubic, periodic and stoichiometric cells of 168 atoms, with no surface and no hydrogen of their own. A learned potential cooled each from a melt, at 10 K/ps from 1,900 to 700 K, in a swollen box that it then released, which left it less dense, with wider voids. r²SCAN relaxed the cells to zero pressure, though a cube keeps a shear stress of about 1 GPa, and aged them: it put a vacancy (neutral, and +2) or a proton at each O, or a hydride beside each metal atom, relaxed, undid that and relaxed again, and kept any form that was over 0.04 eV lower with no O–O or metal–metal bond. A wider search can still find lower ones. A sputtered or ALD film isn't made so, and its structure may differ.", "known_errors": "At 34 sites r²SCAN's search was repeated with twice the effort and another seed. Of their 50 lowest barriers, 37 stayed within 0.05 eV. The rest moved by a median of 24%, and three several-fold, mostly as the defect began in another form. At the full cutoff and with opposite finite differences, 12 hops' r²SCAN prefactors moved by 0.08 of a decade (root mean square; 20%), but the harmonic approximation itself wasn't tested. Converged again in cells eight times as large, in r²SCAN at the lower cutoff, 61 barriers moved by 0.10 eV (root mean square; 12% of their mean), and most where the defect rearranges the film widely. Nine more had saddles whose filled level lay over r²SCAN's conduction edge or within 0.3 eV of it, and at least four of those ionised. Even with their electrons kept at the defect, the nine fell by 25% on average (17% in HSE06 at those structures), and two by over 75%. At the same structures, 31 r²SCAN barriers differed in VASP by 0.05 eV (root mean square; 6%). Against the RPA at the same structures, 36 barriers of defects with H were on average 12% lower in r²SCAN, and 7 to 8% in HSE06 and DD-PBE0, while HISS's scattered by 12%. For 24 of bare vacancies, the root mean square difference was 5% in HSE06 and DD-PBE0, 10% in r²SCAN and 14% in HISS. ", "lab_check": "We found no measurement of single hops in a film, or of H⁻'s, so only H⁺'s long-range diffusion was tested. For H⁺ in crystalline In₂O₃, HSE06's diffusivity at 450 °C was 6 times the measured one, within our bar of 30 times, but its activation energy was 44% (0.21 eV) too high, which misses our bar of 25%. In amorphous InGaZnO₄, HSE06's diffusivity (a geometric mean of eight cells) was off from four measured ones by a factor of 12 (from the logarithms' root mean square), within the bar of 30, being about 12 times too low at 100 °C and 19 times too high at 400. Its activation energy was 54% (0.44 eV) over the slope through those four, which misses the bar of 25%, and the other methods' were 46 to 68% over. The search was widened after the first comparison, in which HSE06 had a factor of 14 and 61%. The four are from one study, by way of a later paper's figure, of films rich in H whose ratio we took to be 1:1:1, and don't lie on one line: deuterium's slope up to 200 °C is 0.89 eV, and H's from 300 °C is 1.29. In crystalline ZnO, where we set no bar as measured slopes disagree, HSE06's diffusivity at 300 °C was about 85 times two measured ones, which traps may lower. Models of films' anneals and transistors' drift that were built on like calculations have missed their tests against measurements.", "cell": {"atoms": "In24 Ga24 Zn24 O96", "side_Å": 13.13, "film's_density_g/cm³": 5.53}, "site": "cell 3, site 116, an O that was chosen at random, apart from its cell's others", "charges": [{"charge": "+1", "start": {"hydrogen_is": "a hydroxyl", "hydrogen": [{"nearest_O_Å": 0.968, "next_O_Å": 2.38, "between_those_O_Å": 2.74, "nearest_O's_metals": "Ga at 1.95 Å (4 O), Zn at 2.07 Å (5 O), Zn at 2.36 Å (5 O)", "Bader_charge_e": 0.59}]}, "search": "13 relaxations at neighbouring places, 40 NEBs and 39 saddles", "hops": [{"hop": "the proton moves to another O", "saddles_on_the_way": 1, "H_moves_Å": [1.28], "film's_change": {"furthest_move": "O by 0.60 Å", "move_over_0.5_Å": "1 O", "bonds_broken": "2 Zn–O", "bonds_made": "1 Zn–O"}, "saddle": {"its_unstable_mode_moves_most": "H", "hydrogen": [{"nearest_O_Å": 1.189, "next_O_Å": 1.3, "between_those_O_Å": 2.36, "nearest_O's_metals": "Zn at 1.97 Å (4 O), Ga at 2.02 Å (4 O), In at 2.20 Å (5 O)", "Bader_charge_e": 0.61}], "atoms_within_3.5_Å_of_the_moving_H_xyz": "H 0.00 0.00 0.00; O -0.35 0.35 1.08; O 1.04 -0.43 -0.66; Ga 1.61 -0.17 1.13; Zn -1.58 -0.85 2.06; Zn 2.16 0.73 -1.76; In -1.45 2.24 1.29; O 1.70 -1.77 1.94; O -1.49 -2.63 1.16; Zn 0.52 -3.05 1.16; Zn 1.58 -2.38 -1.72; O -2.94 1.66 0.02; O 2.08 2.47 -1.01; O 2.83 0.94 1.82", "imaginary_wavenumber_cm⁻¹": 1126}, "end": {"hydrogen_is": "a hydroxyl", "hydrogen": [{"nearest_O_Å": 0.983, "next_O_Å": 1.96, "between_those_O_Å": 2.6, "nearest_O's_metals": "Zn at 2.00 Å (4 O), Ga at 2.08 Å (4 O), In at 2.25 Å (5 O)", "Bader_charge_e": 0.61}]}, "end_over_the_start_eV": {"r²SCAN": 0.55, "HSE06": 0.55, "DD-PBE0": 0.56, "HISS": 0.58, "HSE06, relaxed": 0.55}, "barrier_eV": {"r²SCAN": 0.78, "HSE06": 0.81, "DD-PBE0": 0.84, "HISS": 0.92, "HSE06, relaxed": 0.8}, "barrier's_range_across_methods": {"eV": 0.14, "percent_of_their_mean": 17}, "zero-point_change_eV": -0.12, "rates": {"100 °C": {"prefactor_THz": 280.0, "log10_of_the_rate_per_second": {"r²SCAN": 4.0, "HSE06": 3.6, "DD-PBE0": 3.1, "HISS": 2.0, "HSE06, relaxed": 3.6}, "range_in_decades": 2.0, "H's_rate_over_D's": 4.7}, "250 °C": {"prefactor_THz": 74.0, "log10_of_the_rate_per_second": {"r²SCAN": 6.4, "HSE06": 6.1, "DD-PBE0": 5.8, "HISS": 5.0, "HSE06, relaxed": 6.1}, "range_in_decades": 1.4, "H's_rate_over_D's": 3.1}, "400 °C": {"prefactor_THz": 38.0, "log10_of_the_rate_per_second": {"r²SCAN": 7.8, "HSE06": 7.5, "DD-PBE0": 7.3, "HISS": 6.7, "HSE06, relaxed": 7.6}, "range_in_decades": 1.1, "H's_rate_over_D's": 2.5}}}, {"hop": "the proton moves to another O", "saddles_on_the_way": 2, "at_the_highest": "a rearrangement on the way", "H_moves_Å": [3.04], "film's_change": {"furthest_move": "Zn by 0.63 Å", "move_over_0.5_Å": "1 Zn and 2 O", "bonds_broken": "2 Zn–O", "bonds_made": "1 Zn–O"}, "saddle": {"its_unstable_mode_moves_most": "O", "hydrogen": [{"nearest_O_Å": 1.014, "next_O_Å": 1.63, "between_those_O_Å": 2.58, "nearest_O's_metals": "Ga at 1.87 Å (4 O), In at 2.32 Å (6 O), Zn at 2.37 Å (5 O)", "Bader_charge_e": 0.62}], "moving_O's_metals": "Ga at 1.81 Å (4 O), Zn at 1.87 Å (5 O)", "atoms_within_3.5_Å_of_the_moving_O_xyz": "O 0.00 0.00 0.00; H -0.04 1.62 -0.17; Ga -0.02 -0.11 1.80; Zn 1.45 0.50 -1.07; O 0.32 2.51 -0.50; O 1.85 -1.49 -1.51; Zn 0.25 -2.57 -1.19; O -1.75 0.43 2.23; O 1.37 0.78 2.61; O 0.16 -1.77 2.56; O 3.13 1.44 -0.19; O 1.58 0.98 -2.94", "imaginary_wavenumber_cm⁻¹": 45}, "end": {"hydrogen_is": "a hydroxyl", "hydrogen": [{"nearest_O_Å": 1.011, "next_O_Å": 1.62, "between_those_O_Å": 2.58, "nearest_O's_metals": "Ga at 1.92 Å (4 O), Ga at 1.94 Å (5 O)", "Bader_charge_e": 0.62}]}, "end_over_the_start_eV": {"r²SCAN": 0.4, "HSE06": 0.4, "DD-PBE0": 0.41, "HISS": 0.42, "HSE06, relaxed": 0.39}, "barrier_eV": {"r²SCAN": 0.8, "HSE06": 0.84, "DD-PBE0": 0.85, "HISS": 0.89}, "barrier's_range_across_methods": {"eV": 0.09, "percent_of_their_mean": 11}, "zero-point_change_eV": -0.02, "other_saddles_that_slow_it": [{"over_r²SCAN's_highest_eV": {"r²SCAN": 0.0, "HSE06": 0.0, "DD-PBE0": 0.0, "HISS": 0.02}, "imaginary_wavenumber_cm⁻¹": 239, "zero-point_change_eV": -0.09, "prefactor_THz": {"100 °C": 24.0, "250 °C": 9.9, "400 °C": 6.0}}], "rates": {"100 °C": {"prefactor_THz": 2.7, "log10_of_the_rate_per_second": {"r²SCAN": 1.6, "HSE06": 1.0, "DD-PBE0": 0.8, "HISS": 0.3}, "range_in_decades": 1.3, "H's_rate_over_D's": 1.4}, "250 °C": {"prefactor_THz": 2.0, "log10_of_the_rate_per_second": {"r²SCAN": 4.5, "HSE06": 4.1, "DD-PBE0": 4.0, "HISS": 3.6}, "range_in_decades": 0.9, "H's_rate_over_D's": 1.4}, "400 °C": {"prefactor_THz": 1.7, "log10_of_the_rate_per_second": {"r²SCAN": 6.1, "HSE06": 5.8, "DD-PBE0": 5.7, "HISS": 5.4}, "range_in_decades": 0.7, "H's_rate_over_D's": 1.3}}, "notes": ["At the saddle, a run in relaxed HSE06 failed.", "Its rates, and H's over D's (in r²SCAN), count the other saddle given too, while the barrier and the prefactor beside them are those of r²SCAN's highest alone. A height over it is from single points at both saddles, as the search left them, with spin tested only at a narrow gap."]}, {"hop": "the proton moves to another O", "saddles_on_the_way": 2, "H_moves_Å": [4.0], "film's_change": {"furthest_move": "O by 0.53 Å", "move_over_0.5_Å": "1 O", "bonds_broken": "1 Zn–O"}, "saddle": {"its_unstable_mode_moves_most": "H", "hydrogen": [{"nearest_O_Å": 1.119, "next_O_Å": 1.39, "between_those_O_Å": 2.49, "nearest_O's_metals": "Ga at 1.89 Å (4 O), Ga at 2.08 Å (5 O), Ga at 2.31 Å (5 O)", "Bader_charge_e": 0.61}], "atoms_within_3.5_Å_of_the_moving_H_xyz": "H 0.00 0.00 0.00; O 1.09 -0.13 0.24; O -1.23 0.31 -0.57; Ga 1.46 -0.92 -1.44; Ga -1.89 0.84 1.06; Ga 1.08 2.12 0.77; O -0.45 1.75 1.75; Zn -0.74 1.67 -1.86; O 0.05 -0.62 -2.56; O -1.85 -0.77 1.97; O 1.34 2.45 -1.05; Zn -1.53 -1.59 -2.01; Ga 2.56 -0.23 1.70; Zn -0.22 -1.38 2.90; O 1.62 -2.70 -1.03", "imaginary_wavenumber_cm⁻¹": 461}, "end": {"hydrogen_is": "a hydroxyl", "hydrogen": [{"nearest_O_Å": 0.999, "next_O_Å": 1.75, "between_those_O_Å": 2.75, "nearest_O's_metals": "Ga at 1.91 Å (4 O), Ga at 2.06 Å (5 O)", "Bader_charge_e": 0.62}]}, "end_over_the_start_eV": {"r²SCAN": 0.52, "HSE06": 0.51, "DD-PBE0": 0.53, "HISS": 0.53, "HSE06, relaxed": 0.47}, "barrier_eV": {"r²SCAN": 0.98, "HSE06": 1.03, "DD-PBE0": 1.04, "HISS": 1.08, "HSE06, relaxed": 1.03}, "barrier's_range_across_methods": {"eV": 0.1, "percent_of_their_mean": 10}, "zero-point_change_eV": -0.09, "rates": {"100 °C": {"prefactor_THz": 53.0, "log10_of_the_rate_per_second": {"r²SCAN": 0.5, "HSE06": -0.2, "DD-PBE0": -0.4, "HISS": -0.8, "HSE06, relaxed": -0.2}, "range_in_decades": 1.3, "H's_rate_over_D's": 3.0}, "250 °C": {"prefactor_THz": 22.0, "log10_of_the_rate_per_second": {"r²SCAN": 3.9, "HSE06": 3.4, "DD-PBE0": 3.3, "HISS": 3.0, "HSE06, relaxed": 3.4}, "range_in_decades": 0.9, "H's_rate_over_D's": 2.3}, "400 °C": {"prefactor_THz": 13.0, "log10_of_the_rate_per_second": {"r²SCAN": 5.8, "HSE06": 5.4, "DD-PBE0": 5.3, "HISS": 5.0, "HSE06, relaxed": 5.4}, "range_in_decades": 0.7, "H's_rate_over_D's": 1.9}}}]}, {"charge": "−1", "start": {"hydrogen_is": "H on metal", "hydrogen": [{"nearest_O_Å": 2.725, "its_metals": "Zn at 1.65 Å (3 O), Zn at 1.72 Å (3 O)", "Bader_charge_e": -0.43}]}, "search": "22 relaxations at neighbouring places, 20 NEBs and 23 saddles", "ionising": "It can give electrons to the conduction band, as it becomes a hydroxyl. In r²SCAN the lowest such way found has its top 1.30 eV over the start. That is only an upper bound, and has no rate, since the band lies well over its true edge at this k-point.", "hops": [{"hop": "H moves among the metals", "saddles_on_the_way": 1, "H_moves_Å": [1.9], "film's_change": {"furthest_move": "Zn by 1.86 Å", "move_over_0.5_Å": "4 Zn and 6 O", "bonds_broken": "3 Zn–O", "bonds_made": "5 Zn–O"}, "saddle": {"its_unstable_mode_moves_most": "H", "hydrogen": [{"nearest_O_Å": 2.448, "its_metals": "Zn at 1.75 Å (3 O), Ga at 1.96 Å (4 O)", "Bader_charge_e": -0.49}], "atoms_within_3.5_Å_of_the_moving_H_xyz": "H 0.00 0.00 0.00; Zn 1.43 -0.89 -0.47; Ga 0.79 1.68 0.64; O 2.30 0.84 -0.11; Zn 0.08 1.30 -2.12; O -0.09 2.52 -0.75; O 1.10 -2.48 0.50; O -0.41 1.81 2.06; O -0.05 -0.24 -3.12; In -1.45 0.21 2.81; O -0.38 -1.58 2.86; Ga 1.30 -2.13 2.29; O 2.63 -0.99 -2.06; O -3.07 -0.27 1.63", "imaginary_wavenumber_cm⁻¹": 121}, "end": {"hydrogen_is": "H on metal", "hydrogen": [{"nearest_O_Å": 2.452, "its_metals": "Ga at 1.64 Å (4 O), In at 2.30 Å (5 O)", "Bader_charge_e": -0.48}]}, "end_over_the_start_eV": {"r²SCAN": 0.65, "HSE06": 0.64, "DD-PBE0": 0.58, "HISS": 0.54, "HSE06, relaxed": 0.64}, "barrier_eV": {"r²SCAN": 0.9, "HSE06": 0.89, "DD-PBE0": 0.85, "HISS": 0.81, "HSE06, relaxed": 0.9}, "barrier's_range_across_methods": {"eV": 0.09, "percent_of_their_mean": 10}, "zero-point_change_eV": 0.01, "rates": {"100 °C": {"prefactor_THz": 1.1, "log10_of_the_rate_per_second": {"r²SCAN": -0.1, "HSE06": -0.1, "DD-PBE0": 0.6, "HISS": 1.0, "HSE06, relaxed": -0.1}, "range_in_decades": 1.2, "H's_rate_over_D's": 1.3}, "250 °C": {"prefactor_THz": 1.1, "log10_of_the_rate_per_second": {"r²SCAN": 3.4, "HSE06": 3.4, "DD-PBE0": 3.8, "HISS": 4.2, "HSE06, relaxed": 3.4}, "range_in_decades": 0.8, "H's_rate_over_D's": 1.2}, "400 °C": {"prefactor_THz": 1.1, "log10_of_the_rate_per_second": {"r²SCAN": 5.3, "HSE06": 5.3, "DD-PBE0": 5.7, "HISS": 5.9, "HSE06, relaxed": 5.3}, "range_in_decades": 0.6, "H's_rate_over_D's": 1.2}}}, {"hop": "H moves among the metals", "saddles_on_the_way": 2, "at_the_highest": "a rearrangement on the way", "H_moves_Å": [2.94], "film's_change": {"furthest_move": "Zn by 1.57 Å", "move_over_0.5_Å": "4 Zn and 4 O", "bonds_broken": "1 In–O and 3 Zn–O", "bonds_made": "2 In–O and 3 Zn–O"}, "saddle": {"its_unstable_mode_moves_most": "Zn", "hydrogen": [{"nearest_O_Å": 2.675, "its_metals": "In at 1.80 Å (4 O), Zn at 2.21 Å (4 O)", "Bader_charge_e": -0.41}], "moving_O's_metals": "Ga at 1.84 Å (4 O), Zn at 1.95 Å (4 O), Zn at 2.21 Å (4 O), Zn at 2.35 Å (3 O)", "atoms_within_3.5_Å_of_the_moving_O_xyz": "O 0.00 0.00 0.00; Ga -1.25 -0.55 1.24; Zn -0.60 0.44 -1.80; Zn 0.96 1.97 0.29; Zn 2.24 -0.26 -0.66; O 0.64 2.02 -1.73; O 2.70 1.09 0.45; O -2.15 0.89 2.00; O -2.24 -2.05 0.82; O -0.72 -1.04 2.98; O 0.37 -0.70 -3.22", "imaginary_wavenumber_cm⁻¹": 75}, "end": {"hydrogen_is": "H on metal", "hydrogen": [{"nearest_O_Å": 2.687, "its_metals": "In at 1.82 Å (4 O), Zn at 2.01 Å (4 O)", "Bader_charge_e": -0.41}]}, "end_over_the_start_eV": {"r²SCAN": 0.56, "HSE06": 0.65, "DD-PBE0": 0.64, "HISS": 0.68, "HSE06, relaxed": 0.65}, "barrier_eV": {"r²SCAN": 0.98, "HSE06": 1.06, "DD-PBE0": 1.08, "HISS": 1.18, "HSE06, relaxed": 1.07}, "barrier's_range_across_methods": {"eV": 0.2, "percent_of_their_mean": 19}, "zero-point_change_eV": -0.05, "rates": {"100 °C": {"prefactor_THz": 120.0, "log10_of_the_rate_per_second": {"r²SCAN": 0.9, "HSE06": -0.2, "DD-PBE0": -0.5, "HISS": -1.9, "HSE06, relaxed": -0.4}, "range_in_decades": 2.8, "H's_rate_over_D's": 1.2}, "250 °C": {"prefactor_THz": 95.0, "log10_of_the_rate_per_second": {"r²SCAN": 4.6, "HSE06": 3.8, "DD-PBE0": 3.6, "HISS": 2.6, "HSE06, relaxed": 3.7}, "range_in_decades": 2.0, "H's_rate_over_D's": 1.1}, "400 °C": {"prefactor_THz": 87.0, "log10_of_the_rate_per_second": {"r²SCAN": 6.6, "HSE06": 6.0, "DD-PBE0": 5.9, "HISS": 5.1, "HSE06, relaxed": 5.9}, "range_in_decades": 1.5, "H's_rate_over_D's": 1.1}}}]}], "note_on_the_runs": "A run of rough relaxations has up to four, with the time of all and the steps of the longest.", "run_times": ["rough r²SCAN relaxations of a search, in our DFT code, 10 runs (169 atoms): 78 to 548 s each on 8 vCPUs (AMD EPYC).", "rough r²SCAN bands, with their saddles and descents, in our DFT code, 60 runs (169 atoms): 148 to 1,802 s each on 8 vCPUs (AMD EPYC).", "r²SCAN saddle search and single point, in our DFT code, 6 runs (169 atoms): 297 to 526 s each on 8 vCPUs (AMD EPYC).", "single points in HSE06, DD-PBE0, HISS, with the search for lower states, in our DFT code, 10 runs (169 atoms): 39 to 56 s each on one H200.", "HSE06 saddle search and single point, in our DFT code, 4 runs (169 atoms): 30 to 71 s each on one H200.", "r²SCAN relaxation and single point, in our DFT code, 5 runs (169 atoms): 243 to 300 s each on 8 vCPUs (AMD EPYC).", "HSE06 relaxation and single point, in our DFT code, 5 runs (169 atoms): 22 to 32 s each on one H200.", "the whole cell's rough r²SCAN force constants, by finite differences, in our DFT code, 7 runs (169 atoms): 169 to 186 s each on one H200.", "the whole cell's rough r²SCAN force constants, by finite differences, in our DFT code, 2 runs (169 atoms): 182 to 218 s each on one H100.", "single points in r²SCAN, HSE06, DD-PBE0, HISS, with the search for lower states, in our DFT code, 4 runs (169 atoms): 50 to 57 s each on one H100."]}